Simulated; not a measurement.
{"formula": "K3Ce2PrS6", "space_group": "C2/m", "property": "relaxed structure and formation energy", "method": {"name": "r²SCAN+rVV10", "program": "our DFT code", "known_error": "On compounds with a large volume per atom in our tests, it missed measured formation enthalpies by 0.06 eV per atom and volumes by 1.7% on average. Its competing phases and elements may have used any of our builds. Put on one zero, their energies agreed within 0.13 meV per atom in nine of ten, but about one magnetic run in fifty ended in another state."}, "notes": ["A learned potential took the relaxation's first steps, and DFT finished it. No distortion of lower symmetry was looked for, except any that an order of spins or orbitals brings, so the crystal may be unstable against one.", "The hull is built from a list of measured and predicted phases of these elements, in the same method. Most of those were relaxed by a learned potential and then loosely by DFT, which in a few left the potential's cell as it was.", "A label such as K1 counts that element's sites, in the structure's order.", "The formation energy is relative to bcc K, fcc Ce, double hcp Pr and orthorhombic S₈.", "Our list of phases has no other structure of this formula, so none was compared.", "Pr is calculated as trivalent, with its 4f electrons held in the core, so their moment and levels are left out. Its PAW file is pslibrary's, regenerated with an added f projector that was set by agreement with VASP.", "Holding 4f in the core leaves false steps in formation energy from one lanthanide to the next. The energy above the hull mostly cancels these steps. r²SCAN leaves the 4f electron of trivalent Ce at the Fermi level, which can make an insulator a metal. A partly filled 4f shell has several states in r²SCAN, and a calculation can end in one that is up to 0.1 eV per atom above the lowest. A frozen 4f shell overstates the lanthanides' contraction. In our r²SCAN tests against measured cells, insulators' volumes were typically 2% too large with Pr or Nd and 1 to 2% too small with Dy to Tm, against 0.5% too large with Y, La or Lu.", "Beside the open 4f shell of trivalent Ce, Eu or Yb, the gap in r²SCAN+rVV10 usually opens at the 4f levels, and was 4 to 8 times too narrow in our tests on five oxides.", "r²SCAN+rVV10 can choose the wrong magnetic order, or give one to a crystal that really has none.", "The moment on Ce is the spin alone, without the orbital moment, which opposes the spin and is usually larger."], "caution": "Some of these results are doubtful; see the notes after them.", "values": {"formation_energy_eV_per_atom": -2.141, "energy_above_hull_meV_per_atom": 0, "band_gap_eV": 0.73, "gap_is_direct": false, "least_direct_gap_eV": 0.76, "density_g_per_cm3": 3.62, "volume_Å3_per_atom": 27.94, "magnetic_order_without_the_4f_moments_of_Pr": "ferromagnetic", "kind_of_order_is_decided_in_this_method": false, "net_moment_without_the_4f_moments_of_Pr_μB_per_formula_unit": 2.0, "dimensions_of_bonding": 3, "is_polar": false, "nearest_neighbours_Å": {"Ce–S": 2.87, "Pr–S": 2.88, "K–S": 3.21}, "neighbours": {"K1": "6 S (2 at 3.21 and 4 at 3.22 Å) [KS₆ octahedron, angles 82 to 98°]", "K2": "6 S (2 at 3.21 and 4 at 3.22 Å) [KS₆ octahedron, angles 82 to 98°]", "Ce": "6 S at 2.87 Å [CeS₆ octahedron, angles 86 to 94°]", "Pr": "6 S at 2.88 Å [PrS₆ octahedron, angles 86 to 94°]", "S1": "2 Ce at 2.87 Å, 1 Pr at 2.88 Å and 3 K (1 at 3.21 and 2 at 3.22 Å)", "S2": "2 Ce at 2.87 Å, 1 Pr at 2.88 Å and 3 K (1 at 3.21 and 2 at 3.22 Å)"}, "lowest_mixture_of_other_formulas": [{"formula": "KCeS2", "space_group": "R-3m", "share_of_atoms": 0.667, "formation_energy_eV_per_atom": -2.144, "structure_is_from": "the Materials Project"}, {"formula": "KPrS2", "space_group": "R-3m", "share_of_atoms": 0.333, "formation_energy_eV_per_atom": -2.134, "structure_is_from": "the Materials Project"}], "energy_above_that_mixture_meV_per_atom": -1}, "structure": {"cell": {"a": 7.3, "b": 12.643, "c": 7.663, "beta": 108.51}, "sites": [["K", "2a", 0, 0, 0], ["K", "4g", 0, 0.3334, 0], ["Ce", "4h", 0, 0.1667, 0.5], ["Pr", "2d", 0, 0.5, 0.5], ["S", "4i", 0.2362, 0, 0.711], ["S", "8j", 0.2374, 0.3329, 0.711]], "relaxed_in": "r²SCAN+rVV10", "before_relaxation": {"source": "a calculated one from the Alexandria database", "space_group": "C2/m", "cell": {"a": 7.314, "b": 12.667, "c": 7.767, "beta": 108.3}, "sites": [["K", "2a", 0, 0, 0], ["K", "4g", 0, 0.3338, 0], ["Ce", "4h", 0, 0.1667, 0.5], ["Pr", "2d", 0, 0.5, 0.5], ["S", "4i", 0.2333, 0, 0.707], ["S", "8j", 0.2368, 0.3322, 0.7069]]}}, "notes_on_the_results": {"notes": ["Through its 6 S, Ce shares edges with 3 Ce and 3 Pr. Through its 6 S, Pr shares edges with 6 Ce. That count leaves out K.", "The magnetic order is undecided, since the lowest states are too close to rank with confidence.", "The gap depends on the order: in r²SCAN+rVV10 and on the same k-points, another state, with opposed spins and no net moment, has a gap that is 0.10 eV wider.", "The band gap is indirect, from the zone-boundary point k = (0, 0, 0.5) to the zone-boundary point k = (0.5, 0.5, −0.5). Both edges of the gap belong to the majority spin. The least direct gap within one spin lies at the zone-boundary point k = (0, 1, 0). Here k is in the reciprocal axes of the conventional cell."]}, "run_times": {"relaxation_and_ground_state": ["The learned potential PET-OMat, first guess at the structure, which DFT may not use (12 atoms): 12 s on 4 vCPUs (AMD EPYC).", "Our DFT code, r²SCAN+rVV10 single point (12 atoms, 30 k-points, spin-polarised): 47 s on 4 vCPUs (AMD EPYC).", "Our DFT code, r²SCAN+rVV10 single point, 7 runs (spin-polarised): from 14 s (12 atoms, 63 k-points, light settings) to 40 s (24 atoms, 32 k-points, light settings) on 16 vCPUs, summing to 3.1 min.", "Our DFT code, r²SCAN+rVV10 relaxation (12 atoms, 4×4×4 k-mesh, spin-polarised, 6 steps): 61 s on 16 vCPUs (AMD EPYC).", "Our DFT code, r²SCAN+rVV10 single point (12 atoms, 63 k-points, light settings): 8 s on 4 vCPUs (AMD EPYC).", "Our DFT code, r²SCAN+rVV10 single point, 9 runs (spin-polarised): from 11 s (24 atoms, 32 k-points, light settings) to 43 s (12 atoms, 63 k-points, light settings) on 16 vCPUs, summing to 3.1 min.", "Our DFT code, r²SCAN+rVV10 single point with band energies, 2 runs (12 atoms, 5×5×5 k-mesh, spin-polarised): 33 s (bands at 136 k-points) and 36 s (bands at 38 k-points) on 16 vCPUs (AMD EPYC).", "Together these used 2.3 vCPU-hours."]}}